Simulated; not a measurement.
{"formula": "ScZr2Sn", "space_group": "Cmcm", "property": "relaxed structure and formation energy", "method": {"name": "r²SCAN", "program": "dft", "known_error": "On alloys and other crystals with few anions or none in our tests, it missed measured formation enthalpies by 0.05 eV per atom and volumes by 1.5% on average. Its competing phases and elements may have used one too. Put on one zero, their energies agreed within 0.13 meV per atom in nine of ten, but about one magnetic run in fifty ended in another state."}, "notes": ["A learned potential took the relaxation's first steps, and DFT finished it. No distortion of lower symmetry was looked for, except any that an order of spins or orbitals brings, so the crystal may be unstable against one.", "The values with spin–orbit coupling rest on a further run, with no atom moved. All the others leave it out.", "The hull is built from a list of measured and predicted phases of these elements, in the same method. Most of those were relaxed by a learned potential and then loosely by DFT, which in a few left the potential's cell as it was.", "In our tests the cohesive energies of 22 transition metals missed by 0.4 eV per atom on average, and a compound carries its elements' errors in proportion.", "The states at the Fermi level are averaged over about 0.1 eV.", "A label such as Zr1 counts that element's sites, in the structure's order.", "The formation energy is relative to hcp Sc (ferromagnetic in r²SCAN, unlike the real metal; the moments lower that metal by about 40 meV per Sc atom), ω-Zr (lower in r²SCAN than its usual form) and grey Sn.", "Our list of phases has no other structure of this formula, so none was compared.", "r²SCAN puts grey tin, the reference for Sn, about 0.1 eV per atom too far below white tin, the metal (against the real difference in Mehl et al., arXiv:2010.07168). So a metal's formation energy can be about 0.1 eV too high for each Sn atom, as our fit to measured intermetallics also finds, with a wide scatter. That changes its energy above the hull only where elemental Sn is a competing phase."], "values": {"formation_energy_eV_per_atom": -0.46, "energy_above_hull_meV_per_atom": 10, "cohesive_energy_eV_per_atom": 5.13, "band_gap_eV": 0.0, "states_at_fermi_level_per_eV_per_atom": 0.43, "unenhanced_sommerfeld_coefficient_mJ_per_K2_per_mol_of_atoms": 1.02, "density_g_per_cm3": 6.03, "volume_Å3_per_atom": 23.84, "magnetic_order": "none", "formation_energy_with_spin_orbit_eV_per_atom": -0.461, "band_gap_with_spin_orbit_eV": 0.0, "states_at_fermi_level_with_spin_orbit_per_eV_per_atom": 0.43, "dimensions_of_bonding": 3, "is_polar": false, "nearest_neighbours_Å": {"Sc–Sn": 2.97, "Zr–Zr": 3.03}, "neighbours": {"Sc": "5 Sn (1 at 2.97 and 4 at 3.07 Å) and 4 Zr (2 at 3.47 and 2 at 3.51 Å)", "Zr1": "8 Zr (4 at 3.03, 2 at 3.15 and 2 at 3.18 Å), 2 Sn at 3.15 Å and 2 Sc at 3.51 Å [cuboctahedron]", "Zr2": "8 Zr (4 at 3.03, 2 at 3.18 and 2 at 3.22 Å), 2 Sn at 3.11 Å and 2 Sc at 3.47 Å [cuboctahedron]", "Sn": "5 Sc (1 at 2.97 and 4 at 3.07 Å) and 4 Zr (2 at 3.11 and 2 at 3.15 Å)"}, "shortest_distances_of_other_pairs_Å": {"Sc–Sc": 3.93}, "lowest_mixture_of_other_formulas": [{"formula": "Sc5Sn3", "space_group": "P6_3/mcm", "share_of_atoms": 0.4, "formation_energy_eV_per_atom": -0.753, "structure_is_from": "the Materials Project"}, {"formula": "Zr", "share_of_atoms": 0.333}, {"formula": "Zr5Sn3", "space_group": "P6_3/mcm", "share_of_atoms": 0.267, "formation_energy_eV_per_atom": -0.633, "structure_is_from": "the Materials Project"}], "energy_above_that_mixture_meV_per_atom": 10}, "structure": {"cell": {"a": 4.286, "b": 20.721, "c": 4.294}, "sites": [["Sc", "4c", 0, 0.1896, 0.25], ["Zr", "4c", 0, 0.5556, 0.25], ["Zr", "4c", 0, 0.9421, 0.25], ["Sn", "4c", 0, 0.3331, 0.25]], "relaxed_in": "r²SCAN", "before_relaxation": {"source": "a calculated one from the Alexandria database", "space_group": "Cmcm", "cell": {"a": 4.29, "b": 20.734, "c": 4.288}, "sites": [["Sc", "4c", 0, 0.1896, 0.25], ["Zr", "4c", 0, 0.556, 0.25], ["Zr", "4c", 0, 0.9422, 0.25], ["Sn", "4c", 0, 0.3328, 0.25]]}}, "notes_on_the_results": {"notes": ["The relaxed crystal is itself among the listed phases, one from Alexandria.", "No lower state came from starting with parallel spins."]}, "run_times": {"relaxation_and_ground_state": ["The learned potential PET-MAD, first guess at the structure, which DFT may not use (8 atoms): 10 s on 4 vCPUs (AMD EPYC).", "r²SCAN single point, 5 runs (8 atoms): from 14 s (270 k-points, light settings) to 28 s (270 k-points, spin-polarised, light settings) on 4 vCPUs (AMD EPYC), summing to 1.7 min.", "r²SCAN relaxation (8 atoms, 243 k-points, 6 steps): 12 s on 16 vCPUs (AMD EPYC).", "r²SCAN single point with band energies (8 atoms, 270 k-points, bands at 238 k-points): 17 s on 16 vCPUs (AMD EPYC).", "r²SCAN single point with density of states (8 atoms, 100 k-points, 800-point k-mesh for the density of states): 16 s on 4 vCPUs (AMD EPYC).", "r²SCAN+SOC single point with density of states (8 atoms, 100 k-points, 800-point k-mesh for the density of states): 26 s on 16 vCPUs (AMD EPYC).", "Together these used 23 vCPU-minutes."]}}